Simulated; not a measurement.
{"material": "ErGa₂ on Si(110)", "family": "metallic compounds on silicon and germanium", "design": {"semiconductor": "Si", "face": "(110)", "contact": "ErGa2"}, "name": "ErGa₂ on Si(110)", "semiconductor": "Si", "semiconductor_face": "(110)", "contact": "ErGa2", "contact_structure": "relaxed from COD 1525485", "contact_space_group": "P6/mmm", "spin": "none, so any magnetic order is left out", "terminating_element": null, "segregated_element": null, "method": "Periodic cells of alternating semiconductor and contact, each with two interfaces and its own orientation of the contact, which takes the strain. The learned potential PET-MAD chose each cell's endings and arrangement. Our DFT code then relaxed all but the semiconductor's middle in r²SCAN (PAW, 480 eV). A barrier joins r²SCAN's Fermi level to the bulk's HSE06 band edges through the electrostatic potential in that middle, with spin–orbit coupling in the valence edge. It and the interface energy are means of the cell's two interfaces. The interface energy is against the bulk semiconductor and the strained contact, whose strain energy is the learned potential's, at the chemical potentials given, which are in the middle of any range that is left free, and against the pure element for any added atoms. That with no reservoir has each cell at the potentials that favour it least, of those that the two crystals allow. A relaxation has settled once its forces are under 0.12 eV/Å and the next step promises under 0.03 eV, or once they are under 0.35 eV/Å and two steps have gained under 0.03 eV.", "check_against_measurements": {"summary": "This method failed its comparison with measurements on such contacts. Against published barriers of 12 compound contacts on Si and Ge, half of them sputtered nitrides and most with one reading, it was 0.30 eV off (root mean square). The difference between two contacts was 0.36 eV off, which is worse than the 0.26 eV of predicting none, and had the right sign in only 7 of 18 pairs that differ by 0.2 eV or more. Three of the nitrides, including the worst miss, had an amorphous layer at the interface, which the calculation lacks, but it fails without them too. SiGe and interface energies are unchecked. So these values are this method's, and aren't known to be a real contact's.", "properties": {}}, "known_limit": "Where our DFT code holds a lanthanide's 4f shell in the core, it uses pslibrary's PAW files with an added f projector. That projector was set by agreement with VASP, so a repeat in VASP isn't wholly independent.", "notes": ["the 4f electrons of Er are held in the core, as for a trivalent atom", "every interface is clean and at 0 K; the search lets the outer 3 to 4 Å of each crystal mix, which for a reactive metal can take up most or all of the contact, as that may be only 11 Å thick", "the search is short and can miss the lowest arrangement, and the barriers have no image lowering or band bending", "the k-mesh is shifted to leave out the zone's centre, so states at a band's very edge aren't sampled; a negative barrier means that the Fermi level lies in the band, and its size is rough", "VASP supplied the band edges' small steps from the k-mesh to the true extrema, and the spin–orbit shift", "the learned potential was given Y in place of Er"], "caution": "Some of these results are doubtful; see the notes after them.", "electron_barrier_eV": 0.42, "hole_barrier_eV": 0.7, "hse06_band_gap_eV": 1.12, "interface_energy_J_per_m2": 0.84, "interface_energy_with_no_reservoir_J_per_m2": 1.38, "values_are": "means over the cells", "cells_without_a_result": 0, "barrier_standard_error_eV": 0.08, "barrier_standard_error_is": "from these cells' scatter", "chemical_potentials_against_the_elements_eV": {"Si": 0.0, "Er": -1.1, "Ga": -0.55}, "cells": [{"contact_face": "(10-10)", "contact_strains_percent": [4.3, -0.6], "area_angstrom2": 104.6, "formula": "Er24Ga39Si136", "electron_barrier_eV": 0.54, "hole_barrier_eV": 0.58, "interface_energy_J_per_m2": 0.86, "k_mesh": [4, 2, 1], "largest_force_eV_per_angstrom": 0.058, "relaxation_settled": true, "thickest_mixed_layer_angstrom": 1.1, "contact_atoms": 63, "contact_atoms_over_3.6_angstrom_from_the_semiconductors": 36, "structure_from_the_learned_potential": {"lattice_angstrom": [[-7.693, 5.44, 0.0], [-3.846, -10.879, 0.0], [-4.216, -2.756, 39.136]], "species": ["Ga", "Ga", "Ga", "Ga", "Ga", "Ga", "Er", "Er", "Er", "Er", "Er", "Er", "Si", "Ga", "Ga", "Ga", "Ga", "Si", "Si", "Si", "Si", "Si", "Si", "Si", "Si", "Si", "Si", "Si", "Si", "Si", "Si", "Si", "Si", "Si", "Si", "Si", "Si", "Si", "Si", "Si", "Si", "Si", "Si", "Si", "Si", "Si", "Si", "Si", "Si", "Si", "Si", "Si", "Si", "Si", "Si", "Si", "Si", "Si", "Si", "Si", "Si", "Si", "Si", "Si", "Si", "Si", "Si", "Si", "Si", "Si", "Si", "Si", "Si", "Si", "Si", "Si", "Si", "Si", "Si", "Si", "Si", "Si", "Si", "Si", "Si", "Si", "Si", "Si", "Si", "Si", "Si", "Si", "Si", "Si", "Si", "Si", "Si", "Si", "Si", "Si", "Si", "Si", "Si", "Si", "Si", "Si", "Si", "Si", "Si", "Si", "Si", "Si", "Si", "Si", "Si", "Si", "Si", "Si", "Si", "Si", "Si", "Si", "Si", "Si", "Si", "Si", "Si", "Si", "Si", "Si", "Si", "Si", "Si", "Si", "Si", "Si", "Si", "Si", "Si", "Si", "Si", "Si", "Si", "Si", "Si", "Si", "Si", "Si", "Si", "Si", "Si", "Er", "Er", "Er", "Er", "Er", "Er", "Ga", "Ga", "Ga", "Si", "Ga", "Ga", "Ga", "Ga", "Ga", "Ga", "Ga", "Ga", "Er", "Er", "Er", "Er", "Er", "Er", "Ga", "Ga", "Ga", "Ga", "Ga", "Ga", "Ga", "Ga", "Ga", "Ga", "Ga", "Ga", "Er", "Er", "Er", "Er", "Er", "Er", "Ga", "Ga", "Ga", "Ga", "Ga", "Ga"], "cartesian_positions_angstrom": [[-3.211, -5.818, -15.528], [-5.177, -2.05, -15.377], [-8.923, -3.991, -15.344], [-1.264, -0.292, -15.334], [-7.044, 1.461, -15.318], [-7.002, -7.64, -15.163], [-2.152, -3.068, -14.448], [-8.115, -1.293, -14.385], [-6.123, -4.936, -14.291], [-4.03, -8.367, -14.267], [-4.095, 0.587, -14.207], [-6.038, 4.185, -14.215], [-3.326, -5.293, -13.209], [-4.698, -2.648, -13.024], [-1.308, 0.111, -12.868], [-7.427, 1.196, -12.829], [-8.662, -4.324, -12.823], [-3.224, -1.167, -11.811], [-7.709, -6.742, -11.793], [-5.831, -8.29, -11.764], [-6.598, -3.158, -11.753], [-5.743, 2.664, -11.619], [-3.967, -6.825, -11.561], [-7.769, -1.132, -11.5], [-1.531, -2.829, -11.486], [-9.65, -2.577, -11.451], [-7.537, 4.197, -11.368], [-3.754, -0.03, -9.73], [-5.89, -4.135, -9.688], [-7.757, -5.548, -9.656], [-5.738, -9.456, -9.659], [-3.906, -5.424, -9.652], [-5.69, 1.362, -9.634], [-1.917, -4.118, -9.589], [-9.558, -4.012, -9.556], [-11.478, -5.325, -9.507], [-7.643, 0.039, -9.513], [-5.773, -2.742, -7.758], [-3.842, -1.371, -7.768], [-5.776, -8.146, -7.702], [-3.859, -6.779, -7.705], [-1.92, -2.716, -7.7], [-5.75, 2.704, -7.686], [-7.705, -6.811, -7.683], [-7.674, 4.079, -7.676], [-9.6, -2.673, -7.649], [-7.661, -1.357, -7.642], [-5.764, -4.07, -5.792], [-5.758, 1.352, -5.764], [-1.921, -4.073, -5.77], [-5.77, -9.526, -5.783], [-9.619, -4.073, -5.76], [-3.846, -0.021, -5.804], [-7.693, -5.428, -5.774], [0.004, -0.003, -5.758], [-3.846, -5.432, -5.771], [-7.684, 0.014, -5.745], [-3.846, -1.36, -3.846], [-7.693, -6.8, -3.846], [-7.693, 4.08, -3.846], [-3.846, -6.8, -3.846], [-7.693, -1.36, -3.846], [-5.77, -8.159, -3.846], [-5.77, -2.72, -3.846], [-9.616, -2.72, -3.846], [-1.923, -2.72, -3.846], [-5.77, 2.72, -3.846], [-5.77, -9.519, -1.923], [-5.77, -4.08, -1.923], [-9.616, -4.08, -1.923], [-1.923, -4.08, -1.923], [-5.77, 1.36, -1.923], [-3.846, -5.44, -1.923], [-3.846, 0.0, -1.923], [-7.693, 0.0, -1.923], [0.0, 0.0, -1.923], [-7.693, -5.44, -1.923], [-3.846, -6.8, 0.0], [-3.846, -1.36, 0.0], [-7.693, -1.36, 0.0], [-7.693, 4.08, 0.0], [-7.693, -6.8, 0.0], [-1.923, -2.72, 0.0], [-5.77, -8.159, 0.0], [-5.77, 2.72, 0.0], [-9.616, -2.72, 0.0], [-5.77, -2.72, 0.0], [-1.923, -4.08, 1.923], [-5.77, -9.519, 1.923], [-5.77, 1.36, 1.923], [-9.616, -4.08, 1.923], [-5.77, -4.08, 1.923], [0.0, 0.0, 1.923], [-3.846, -5.44, 1.923], [-7.693, -5.44, 1.923], [-7.693, 0.0, 1.923], [-3.846, 0.0, 1.923], [-7.693, 4.08, 3.846], [-3.846, -6.8, 3.846], [-7.693, -6.8, 3.846], [-7.693, -1.36, 3.846], [-3.846, -1.36, 3.846], [-9.616, -2.72, 3.846], [-1.923, -2.72, 3.846], [-5.77, -2.72, 3.846], [-5.77, 2.72, 3.846], [-5.77, -8.159, 3.846], [-9.621, -4.087, 5.755], [-1.925, -4.083, 5.783], [-5.75, -4.068, 5.784], [-5.784, 1.35, 5.756], [-5.784, -9.52, 5.772], [-7.696, -0.019, 5.782], [-0.023, 0.008, 5.756], [-3.855, -0.016, 5.808], [-7.681, -5.418, 5.74], [-3.843, -5.447, 5.785], [-5.809, 2.788, 7.609], [-7.686, -6.817, 7.612], [-9.62, -2.736, 7.676], [-7.755, 4.101, 7.678], [-5.767, -8.164, 7.695], [-3.845, -6.822, 7.708], [-7.672, -1.389, 7.711], [-1.948, -2.754, 7.741], [-5.743, -2.746, 7.749], [-3.849, -1.36, 7.78], [-7.69, -5.442, 9.49], [-5.782, 1.461, 9.507], [-9.648, -4.145, 9.558], [-0.114, 0.024, 9.601], [-7.618, -0.006, 9.615], [-3.879, 0.146, 9.627], [-1.932, -4.204, 9.628], [-5.703, -4.187, 9.632], [-5.813, -9.382, 9.711], [-3.806, -5.619, 9.74], [-5.807, 2.877, 11.4], [-7.893, 3.978, 11.443], [-9.424, -2.795, 11.442], [-7.662, -6.638, 11.476], [-7.62, -1.31, 11.568], [-1.845, -3.184, 11.714], [-6.045, -3.15, 11.718], [-3.81, -6.877, 11.806], [-5.815, -8.212, 11.841], [-4.007, -0.173, 11.95], [-3.849, -2.34, 12.7], [-7.856, -4.382, 12.721], [-5.57, 1.221, 13.044], [-11.212, -5.487, 13.179], [-4.388, -4.95, 14.1], [-2.447, 0.658, 14.188], [-6.49, -1.274, 14.199], [-10.31, -3.05, 14.236], [-8.253, 2.329, 14.237], [-8.478, -6.828, 14.266], [-5.493, -7.538, 15.117], [-7.413, -4.093, 15.142], [-3.568, -2.186, 15.175], [-9.332, -0.348, 15.228], [-5.427, 1.415, 15.419], [-7.371, 4.932, 15.467], [-5.464, -3.165, 16.425], [-3.581, -6.684, 16.512], [-1.717, -1.291, 16.533], [-9.294, -4.89, 16.544], [-3.441, 2.361, 16.558], [-7.454, 0.486, 16.548], [-6.431, 3.215, 17.751], [-8.397, -2.191, 17.654], [-4.516, -0.416, 17.686], [-4.508, -9.432, 17.7], [-6.437, -5.817, 17.69], [-2.59, -4.027, 17.669], [-9.304, -4.922, 18.946], [-7.418, 0.493, 18.952], [-3.556, 2.32, 18.954], [-3.544, -6.72, 18.934], [-5.487, -3.106, 18.88], [-1.652, -1.331, 18.948], [-7.422, 5.074, 20.084], [-9.342, -0.386, 20.16], [-5.477, 1.39, 20.099], [-5.483, -7.616, 20.082], [-7.396, -3.982, 20.11], [-3.579, -2.212, 20.127], [-8.372, 2.305, 21.359], [-10.302, -3.106, 21.343], [-6.439, -1.287, 21.342], [-2.572, 0.498, 21.343], [-8.364, -6.716, 21.299], [-4.508, -4.907, 21.369], [-7.349, 4.98, 22.499], [-9.259, -0.404, 22.601], [-5.589, 1.414, 22.503], [-5.436, -7.648, 22.474], [-7.421, -3.96, 22.53], [-3.55, -2.199, 22.56]]}, "structure_relaxed_in_r2scan": {"lattice_angstrom": [[-7.693, 5.44, 0.0], [-3.846, -10.879, 0.0], [-4.221, -2.742, 38.986]], "species": ["Ga", "Ga", "Ga", "Ga", "Ga", "Ga", "Er", "Er", "Er", "Er", "Er", "Er", "Si", "Ga", "Ga", "Ga", "Ga", "Si", "Si", "Si", "Si", "Si", "Si", "Si", "Si", "Si", "Si", "Si", "Si", "Si", "Si", "Si", "Si", "Si", "Si", "Si", "Si", "Si", "Si", "Si", "Si", "Si", "Si", "Si", "Si", "Si", "Si", "Si", "Si", "Si", "Si", "Si", "Si", "Si", "Si", "Si", "Si", "Si", "Si", "Si", "Si", "Si", "Si", "Si", "Si", "Si", "Si", "Si", "Si", "Si", "Si", "Si", "Si", "Si", "Si", "Si", "Si", "Si", "Si", "Si", "Si", "Si", "Si", "Si", "Si", "Si", "Si", "Si", "Si", "Si", "Si", "Si", "Si", "Si", "Si", "Si", "Si", "Si", "Si", "Si", "Si", "Si", "Si", "Si", "Si", "Si", "Si", "Si", "Si", "Si", "Si", "Si", "Si", "Si", "Si", "Si", "Si", "Si", "Si", "Si", "Si", "Si", "Si", "Si", "Si", "Si", "Si", "Si", "Si", "Si", "Si", "Si", "Si", "Si", "Si", "Si", "Si", "Si", "Si", "Si", "Si", "Si", "Si", "Si", "Si", "Si", "Si", "Si", "Si", "Si", "Si", "Er", "Er", "Er", "Er", "Er", "Er", "Ga", "Ga", "Ga", "Si", "Ga", "Ga", "Ga", "Ga", "Ga", "Ga", "Ga", "Ga", "Er", "Er", "Er", "Er", "Er", "Er", "Ga", "Ga", "Ga", "Ga", "Ga", "Ga", "Ga", "Ga", "Ga", "Ga", "Ga", "Ga", "Er", "Er", "Er", "Er", "Er", "Er", "Ga", "Ga", "Ga", "Ga", "Ga", "Ga"], "cartesian_positions_angstrom": [[-3.19, -5.833, -15.437], [-5.189, -2.069, -15.341], [-8.926, -4.009, -15.318], [-1.256, -0.308, -15.276], [-7.046, 1.434, -15.275], [-6.998, -7.665, -15.052], [-2.132, -3.068, -14.408], [-8.106, -1.335, -14.355], [-6.148, -4.944, -14.277], [-3.994, -8.386, -14.222], [-4.132, 0.517, -14.208], [-6.038, 4.137, -14.184], [-3.392, -5.211, -13.148], [-4.68, -2.699, -13.015], [-1.328, 0.109, -12.836], [-7.426, 1.186, -12.824], [-8.695, -4.323, -12.837], [-3.255, -1.158, -11.804], [-7.685, -6.777, -11.853], [-5.812, -8.326, -11.767], [-6.612, -3.157, -11.754], [-5.74, 2.663, -11.606], [-3.982, -6.807, -11.551], [-7.764, -1.098, -11.511], [-1.524, -2.822, -11.499], [-9.658, -2.546, -11.498], [-7.532, 4.2, -11.373], [-3.756, -0.032, -9.716], [-5.911, -4.13, -9.682], [-7.755, -5.576, -9.698], [-5.738, -9.457, -9.657], [-3.917, -5.415, -9.647], [-5.692, 1.368, -9.627], [-1.924, -4.109, -9.601], [-9.535, -4.005, -9.59], [-11.471, -5.315, -9.519], [-7.649, 0.049, -9.51], [-5.784, -2.74, -7.754], [-3.851, -1.374, -7.761], [-5.778, -8.145, -7.705], [-3.861, -6.779, -7.709], [-1.921, -2.712, -7.706], [-5.746, 2.705, -7.683], [-7.705, -6.805, -7.696], [-7.668, 4.085, -7.685], [-9.598, -2.676, -7.667], [-7.666, -1.349, -7.64], [-5.764, -4.073, -5.793], [-5.759, 1.355, -5.761], [-1.922, -4.069, -5.775], [-5.772, -9.524, -5.786], [-9.617, -4.072, -5.768], [-3.847, -0.018, -5.802], [-7.691, -5.431, -5.781], [0.003, -0.003, -5.762], [-3.844, -5.434, -5.774], [-7.684, 0.018, -5.744], [-3.846, -1.36, -3.846], [-7.693, -6.8, -3.846], [-7.693, 4.08, -3.846], [-3.846, -6.8, -3.846], [-7.693, -1.36, -3.846], [-5.77, -8.159, -3.846], [-5.77, -2.72, -3.846], [-9.616, -2.72, -3.846], [-1.923, -2.72, -3.846], [-5.77, 2.72, -3.846], [-5.77, -9.519, -1.923], [-5.77, -4.08, -1.923], [-9.616, -4.08, -1.923], [-1.923, -4.08, -1.923], [-5.77, 1.36, -1.923], [-3.846, -5.44, -1.923], [-3.846, 0.0, -1.923], [-7.693, 0.0, -1.923], [0.0, 0.0, -1.923], [-7.693, -5.44, -1.923], [-3.846, -6.8, 0.0], [-3.846, -1.36, 0.0], [-7.693, -1.36, 0.0], [-7.693, 4.08, 0.0], [-7.693, -6.8, 0.0], [-1.923, -2.72, 0.0], [-5.77, -8.159, 0.0], [-5.77, 2.72, 0.0], [-9.616, -2.72, 0.0], [-5.77, -2.72, 0.0], [-1.923, -4.08, 1.923], [-5.77, -9.519, 1.923], [-5.77, 1.36, 1.923], [-9.616, -4.08, 1.923], [-5.77, -4.08, 1.923], [0.0, 0.0, 1.923], [-3.846, -5.44, 1.923], [-7.693, -5.44, 1.923], [-7.693, 0.0, 1.923], [-3.846, 0.0, 1.923], [-7.693, 4.08, 3.846], [-3.846, -6.8, 3.846], [-7.693, -6.8, 3.846], [-7.693, -1.36, 3.846], [-3.846, -1.36, 3.846], [-9.616, -2.72, 3.846], [-1.923, -2.72, 3.846], [-5.77, -2.72, 3.846], [-5.77, 2.72, 3.846], [-5.77, -8.159, 3.846], [-9.619, -4.08, 5.767], [-1.923, -4.08, 5.788], [-5.747, -4.071, 5.786], [-5.776, 1.352, 5.764], [-5.783, -9.515, 5.777], [-7.692, -0.02, 5.79], [-0.02, 0.012, 5.758], [-3.847, -0.016, 5.81], [-7.68, -5.415, 5.749], [-3.836, -5.447, 5.79], [-5.806, 2.799, 7.62], [-7.678, -6.805, 7.631], [-9.614, -2.732, 7.699], [-7.753, 4.112, 7.684], [-5.757, -8.156, 7.7], [-3.838, -6.814, 7.719], [-7.662, -1.386, 7.728], [-1.94, -2.754, 7.749], [-5.736, -2.75, 7.752], [-3.843, -1.364, 7.779], [-7.681, -5.436, 9.529], [-5.763, 1.479, 9.524], [-9.641, -4.129, 9.597], [-0.103, 0.032, 9.611], [-7.609, 0.013, 9.628], [-3.859, 0.148, 9.617], [-1.926, -4.196, 9.641], [-5.686, -4.174, 9.65], [-5.8, -9.373, 9.715], [-3.798, -5.619, 9.756], [-5.82, 2.886, 11.434], [-7.92, 3.976, 11.444], [-9.412, -2.77, 11.484], [-7.643, -6.634, 11.53], [-7.6, -1.282, 11.581], [-1.848, -3.212, 11.74], [-6.055, -3.124, 11.736], [-3.824, -6.844, 11.844], [-5.79, -8.236, 11.872], [-3.964, -0.143, 11.94], [-3.833, -2.314, 12.717], [-7.856, -4.366, 12.76], [-5.63, 1.163, 13.021], [-11.22, -5.461, 13.159], [-4.362, -4.95, 14.127], [-2.464, 0.624, 14.195], [-6.496, -1.292, 14.223], [-10.301, -3.029, 14.237], [-8.259, 2.308, 14.245], [-8.496, -6.83, 14.26], [-5.514, -7.523, 15.094], [-7.462, -4.036, 15.172], [-3.576, -2.199, 15.197], [-9.332, -0.339, 15.229], [-5.424, 1.407, 15.38], [-7.38, 4.919, 15.438], [-5.469, -3.188, 16.422], [-3.564, -6.709, 16.49], [-1.715, -1.283, 16.511], [-9.314, -4.909, 16.522], [-3.435, 2.33, 16.515], [-7.438, 0.472, 16.538], [-6.434, 3.189, 17.715], [-8.413, -2.196, 17.629], [-4.54, -0.413, 17.65], [-4.51, -9.437, 17.651], [-6.452, -5.83, 17.653], [-2.579, -4.037, 17.635], [-9.317, -4.918, 18.91], [-7.416, 0.466, 18.936], [-3.571, 2.33, 18.902], [-3.553, -6.71, 18.899], [-5.475, -3.126, 18.849], [-1.664, -1.326, 18.91], [-7.42, 5.045, 20.017], [-9.353, -0.386, 20.117], [-5.471, 1.373, 20.057], [-5.477, -7.638, 20.026], [-7.39, -3.991, 20.048], [-3.577, -2.23, 20.076], [-8.383, 2.289, 21.299], [-10.304, -3.108, 21.292], [-6.448, -1.293, 21.31], [-2.593, 0.512, 21.288], [-8.372, -6.735, 21.248], [-4.517, -4.915, 21.315], [-7.361, 4.966, 22.414], [-9.265, -0.413, 22.543], [-5.578, 1.417, 22.459], [-5.44, -7.659, 22.404], [-7.425, -3.966, 22.453], [-3.549, -2.221, 22.488]]}}, {"contact_face": "(10-10)", "contact_strains_percent": [5.7, -2.0], "area_angstrom2": 104.6, "formula": "Er32Ga48Si121", "electron_barrier_eV": 0.38, "hole_barrier_eV": 0.74, "interface_energy_J_per_m2": 0.9, "k_mesh": [4, 2, 1], "largest_force_eV_per_angstrom": 0.037, "relaxation_settled": true, "thickest_mixed_layer_angstrom": 2.0, "contact_atoms": 80, "contact_atoms_over_3.6_angstrom_from_the_semiconductors": 54, "structure_from_the_learned_potential": {"lattice_angstrom": [[-7.693, 5.44, 0.0], [-3.846, -10.879, 0.0], [1.94, -1.124, 39.176]], "species": ["Ga", "Ga", "Ga", "Ga", "Ga", "Ga", "Ga", "Ga", "Ga", "Ga", "Ga", "Ga", "Er", "Er", "Er", "Er", "Er", "Er", "Si", "Si", "Si", "Si", "Si", "Er", "Si", "Si", "Si", "Si", "Si", "Si", "Si", "Si", "Si", "Si", "Si", "Si", "Si", "Si", "Si", "Si", "Si", "Si", "Si", "Si", "Si", "Si", "Si", "Si", "Si", "Si", "Si", "Si", "Si", "Si", "Si", "Si", "Si", "Si", "Si", "Si", "Si", "Si", "Si", "Si", "Si", "Si", "Si", "Si", "Si", "Si", "Si", "Si", "Si", "Si", "Si", "Si", "Si", "Si", "Si", "Si", "Si", "Si", "Si", "Si", "Si", "Si", "Si", "Si", "Si", "Si", "Si", "Si", "Si", "Si", "Si", "Si", "Si", "Si", "Si", "Si", "Si", "Si", "Si", "Si", "Si", "Si", "Si", "Si", "Si", "Si", "Si", "Si", "Si", "Si", "Si", "Si", "Si", "Si", "Si", "Si", "Si", "Si", "Si", "Si", "Er", "Si", "Si", "Si", "Si", "Si", "Si", "Si", "Si", "Si", "Si", "Si", "Si", "Si", "Si", "Si", "Si", "Er", "Er", "Er", "Er", "Er", "Er", "Ga", "Ga", "Ga", "Ga", "Ga", "Ga", "Ga", "Ga", "Ga", "Ga", "Ga", "Ga", "Er", "Er", "Er", "Er", "Er", "Er", "Ga", "Ga", "Ga", "Ga", "Ga", "Ga", "Ga", "Ga", "Ga", "Ga", "Ga", "Ga", "Er", "Er", "Er", "Er", "Er", "Er", "Ga", "Ga", "Ga", "Ga", "Ga", "Ga", "Ga", "Ga", "Ga", "Ga", "Ga", "Ga", "Er", "Er", "Er", "Er", "Er", "Er"], "cartesian_positions_angstrom": [[-9.528, -1.903, -14.976], [-7.647, 3.646, -14.92], [-5.603, -0.155, -14.881], [-7.487, -5.418, -14.835], [-5.641, -9.251, -14.855], [-3.976, -3.685, -14.805], [-6.677, 1.765, -13.838], [-3.156, -5.734, -13.746], [-6.755, -7.45, -13.683], [-8.825, -3.739, -13.579], [-1.315, -0.367, -13.475], [-5.02, -1.98, -13.275], [-7.811, -0.729, -12.806], [-9.329, -6.426, -12.638], [-3.99, -8.541, -12.526], [-2.116, -3.119, -12.508], [-4.039, 0.889, -12.469], [-5.72, -4.834, -12.396], [-6.927, 2.144, -11.516], [-2.693, -6.156, -11.451], [-0.371, -1.165, -11.421], [-8.869, -2.766, -11.303], [-6.711, -7.463, -11.248], [-5.801, -1.637, -10.36], [-5.838, -9.247, -9.747], [-7.887, 0.113, -9.749], [-3.772, 0.11, -9.662], [-7.602, -5.7, -9.734], [-9.516, -4.203, -9.604], [-3.926, -10.713, -9.589], [-1.996, -3.806, -9.625], [-5.736, -4.295, -9.539], [-5.85, 1.361, -9.558], [-3.69, -5.404, -9.464], [-7.708, -1.374, -7.786], [-3.858, -1.31, -7.726], [-7.707, 4.193, -7.67], [-5.778, -2.779, -7.674], [-9.551, -2.811, -7.678], [-5.809, 2.78, -7.695], [-5.762, -8.139, -7.673], [-7.691, -6.835, -7.678], [-3.779, -6.892, -7.675], [-1.907, -2.617, -7.646], [-5.742, -4.112, -5.746], [-5.803, 1.384, -5.787], [-1.905, -4.063, -5.783], [-5.785, -9.528, -5.772], [-9.59, -4.097, -5.736], [-3.89, 0.022, -5.774], [-7.681, -5.449, -5.776], [0.005, 0.036, -5.729], [-3.805, -5.462, -5.788], [-7.69, -0.02, -5.816], [-3.846, -1.36, -3.846], [-7.693, -6.8, -3.846], [-7.693, 4.08, -3.846], [-3.846, -6.8, -3.846], [-7.693, -1.36, -3.846], [-5.77, -8.159, -3.846], [-5.77, -2.72, -3.846], [-9.616, -2.72, -3.846], [-1.923, -2.72, -3.846], [-5.77, 2.72, -3.846], [-5.77, -9.519, -1.923], [-5.77, -4.08, -1.923], [-9.616, -4.08, -1.923], [-1.923, -4.08, -1.923], [-5.77, 1.36, -1.923], [-3.846, -5.44, -1.923], [-3.846, 0.0, -1.923], [-7.693, 0.0, -1.923], [0.0, 0.0, -1.923], [-7.693, -5.44, -1.923], [-3.846, -6.8, 0.0], [-3.846, -1.36, 0.0], [-7.693, -1.36, 0.0], [-7.693, 4.08, 0.0], [-7.693, -6.8, 0.0], [-1.923, -2.72, 0.0], [-5.77, -8.159, 0.0], [-5.77, 2.72, 0.0], [-9.616, -2.72, 0.0], [-5.77, -2.72, 0.0], [-1.923, -4.08, 1.923], [-5.77, -9.519, 1.923], [-5.77, 1.36, 1.923], [-9.616, -4.08, 1.923], [-5.77, -4.08, 1.923], [0.0, 0.0, 1.923], [-3.846, -5.44, 1.923], [-7.693, -5.44, 1.923], [-7.693, 0.0, 1.923], [-3.846, 0.0, 1.923], [-7.693, 4.08, 3.846], [-3.846, -6.8, 3.846], [-7.693, -6.8, 3.846], [-7.693, -1.36, 3.846], [-3.846, -1.36, 3.846], [-9.616, -2.72, 3.846], [-1.923, -2.72, 3.846], [-5.77, -2.72, 3.846], [-5.77, 2.72, 3.846], [-5.77, -8.159, 3.846], [-9.631, -4.072, 5.79], [-1.926, -4.127, 5.727], [-5.764, -4.046, 5.795], [-5.791, 1.346, 5.799], [-5.763, -9.554, 5.776], [-7.695, -0.037, 5.796], [0.009, 0.005, 5.741], [-3.863, 0.01, 5.783], [-7.677, -5.39, 5.708], [-3.885, -5.441, 5.766], [-7.561, -6.867, 7.47], [-3.944, -6.815, 7.684], [-1.878, -2.671, 7.539], [-5.795, -8.287, 7.753], [-9.716, -2.687, 7.725], [-3.824, -1.377, 7.688], [-7.715, -1.415, 7.741], [-5.703, 2.797, 7.666], [-5.738, -2.754, 7.799], [-7.663, 4.104, 7.648], [-8.813, -5.182, 9.228], [-3.571, -5.573, 9.634], [-1.869, -3.962, 9.436], [-2.844, 1.752, 9.861], [-7.874, -0.185, 9.749], [-3.699, -0.523, 9.9], [-5.185, -3.81, 9.941], [-4.06, -11.014, 9.663], [-5.257, 2.319, 9.952], [-3.084, -8.822, 9.895], [-7.6, -2.815, 10.358], [-5.774, 0.196, 10.786], [-3.124, -2.674, 11.002], [-4.948, -8.103, 11.126], [-6.868, -4.86, 11.316], [-6.558, 4.031, 11.11], [-9.385, -1.278, 11.17], [-9.585, -3.899, 12.516], [-1.835, -0.166, 12.238], [-4.057, -5.628, 12.548], [-7.643, -7.421, 12.391], [-7.9, 1.572, 12.304], [-5.804, -2.166, 12.549], [-4.687, 0.716, 13.16], [-2.831, -2.855, 13.423], [-4.72, -8.375, 13.505], [-6.696, -4.74, 13.694], [-6.645, 4.279, 13.5], [-8.563, -1.051, 13.481], [-4.038, -1.139, 14.667], [-5.926, 2.285, 14.618], [-4.018, -10.321, 14.709], [-2.141, -4.833, 14.715], [-5.954, -6.728, 14.804], [-7.936, -2.993, 14.798], [-2.935, 1.527, 15.904], [-1.002, -2.095, 15.85], [-6.776, -0.269, 15.896], [-4.842, -3.868, 15.94], [-2.953, -7.503, 15.912], [-8.707, -5.733, 15.921], [-3.734, -10.181, 17.101], [-5.649, 2.485, 17.047], [-3.708, -1.105, 17.082], [-1.786, -4.714, 17.1], [-7.563, -2.899, 17.162], [-5.63, -6.559, 17.161], [-5.019, -8.55, 18.339], [-6.939, 4.14, 18.264], [-5.002, 0.537, 18.3], [-3.082, -3.082, 18.312], [-8.888, -1.257, 18.317], [-6.947, -4.909, 18.309], [-7.726, -7.559, 19.506], [-1.953, -0.317, 19.5], [-7.718, 1.504, 19.501], [-5.796, -2.108, 19.518], [-3.875, -5.748, 19.518], [-9.66, -3.933, 19.493], [-4.67, -8.42, 20.735], [-6.589, 4.289, 20.655], [-4.665, 0.673, 20.697], [-2.742, -2.966, 20.702], [-8.544, -1.129, 20.705], [-6.566, -4.775, 20.688], [-5.939, -6.729, 21.936], [-4.047, -10.44, 21.914], [-5.962, 2.332, 21.875], [-4.005, -1.293, 21.899], [-2.136, -4.937, 21.947], [-7.892, -3.135, 21.835], [-8.656, -5.769, 23.093], [-2.876, 1.488, 23.091], [-0.98, -2.223, 23.156], [-6.779, -0.314, 23.07], [-4.843, -3.91, 23.098], [-2.904, -7.656, 23.07]]}, "structure_relaxed_in_r2scan": {"lattice_angstrom": [[-7.693, 5.44, 0.0], [-3.846, -10.879, 0.0], [1.939, -1.134, 39.054]], "species": ["Ga", "Ga", "Ga", "Ga", "Ga", "Ga", "Ga", "Ga", "Ga", "Ga", "Ga", "Ga", "Er", "Er", "Er", "Er", "Er", "Er", "Si", "Si", "Si", "Si", "Si", "Er", "Si", "Si", "Si", "Si", "Si", "Si", "Si", "Si", "Si", "Si", "Si", "Si", "Si", "Si", "Si", "Si", "Si", "Si", "Si", "Si", "Si", "Si", "Si", "Si", "Si", "Si", "Si", "Si", "Si", "Si", "Si", "Si", "Si", "Si", "Si", "Si", "Si", "Si", "Si", "Si", "Si", "Si", "Si", "Si", "Si", "Si", "Si", "Si", "Si", "Si", "Si", "Si", "Si", "Si", "Si", "Si", "Si", "Si", "Si", "Si", "Si", "Si", "Si", "Si", "Si", "Si", "Si", "Si", "Si", "Si", "Si", "Si", "Si", "Si", "Si", "Si", "Si", "Si", "Si", "Si", "Si", "Si", "Si", "Si", "Si", "Si", "Si", "Si", "Si", "Si", "Si", "Si", "Si", "Si", "Si", "Si", "Si", "Si", "Si", "Si", "Er", "Si", "Si", "Si", "Si", "Si", "Si", "Si", "Si", "Si", "Si", "Si", "Si", "Si", "Si", "Si", "Si", "Er", "Er", "Er", "Er", "Er", "Er", "Ga", "Ga", "Ga", "Ga", "Ga", "Ga", "Ga", "Ga", "Ga", "Ga", "Ga", "Ga", "Er", "Er", "Er", "Er", "Er", "Er", "Ga", "Ga", "Ga", "Ga", "Ga", "Ga", "Ga", "Ga", "Ga", "Ga", "Ga", "Ga", "Er", "Er", "Er", "Er", "Er", "Er", "Ga", "Ga", "Ga", "Ga", "Ga", "Ga", "Ga", "Ga", "Ga", "Ga", "Ga", "Ga", "Er", "Er", "Er", "Er", "Er", "Er"], "cartesian_positions_angstrom": [[-9.568, -1.909, -14.914], [-7.698, 3.622, -14.877], [-5.661, -0.166, -14.826], [-7.509, -5.406, -14.793], [-5.712, -9.246, -14.83], [-4.068, -3.678, -14.746], [-6.622, 1.791, -13.792], [-3.08, -5.649, -13.72], [-6.784, -7.429, -13.662], [-8.828, -3.748, -13.534], [-1.248, -0.301, -13.428], [-5.011, -1.95, -13.211], [-7.813, -0.686, -12.748], [-9.399, -6.421, -12.637], [-3.985, -8.496, -12.595], [-2.105, -3.106, -12.462], [-4.038, 0.905, -12.472], [-5.709, -4.835, -12.422], [-6.924, 2.146, -11.482], [-2.766, -6.214, -11.431], [-0.401, -1.201, -11.369], [-8.918, -2.726, -11.291], [-6.742, -7.45, -11.237], [-5.786, -1.639, -10.348], [-5.858, -9.239, -9.777], [-7.854, 0.085, -9.721], [-3.769, 0.092, -9.679], [-7.596, -5.699, -9.73], [-9.508, -4.191, -9.608], [-3.916, -10.702, -9.587], [-1.975, -3.855, -9.637], [-5.723, -4.294, -9.574], [-5.848, 1.348, -9.542], [-3.686, -5.416, -9.436], [-7.708, -1.384, -7.776], [-3.851, -1.313, -7.749], [-7.71, 4.195, -7.667], [-5.774, -2.792, -7.694], [-9.555, -2.821, -7.666], [-5.805, 2.784, -7.694], [-5.775, -8.159, -7.679], [-7.69, -6.825, -7.672], [-3.791, -6.909, -7.665], [-1.905, -2.63, -7.669], [-5.735, -4.109, -5.752], [-5.802, 1.382, -5.788], [-1.903, -4.059, -5.79], [-5.791, -9.54, -5.773], [-9.596, -4.1, -5.727], [-3.894, 0.004, -5.787], [-7.678, -5.441, -5.77], [0.005, 0.028, -5.727], [-3.802, -5.465, -5.787], [-7.689, -0.025, -5.816], [-3.846, -1.36, -3.846], [-7.693, -6.8, -3.846], [-7.693, 4.08, -3.846], [-3.846, -6.8, -3.846], [-7.693, -1.36, -3.846], [-5.77, -8.159, -3.846], [-5.77, -2.72, -3.846], [-9.616, -2.72, -3.846], [-1.923, -2.72, -3.846], [-5.77, 2.72, -3.846], [-5.77, -9.519, -1.923], [-5.77, -4.08, -1.923], [-9.616, -4.08, -1.923], [-1.923, -4.08, -1.923], [-5.77, 1.36, -1.923], [-3.846, -5.44, -1.923], [-3.846, 0.0, -1.923], [-7.693, 0.0, -1.923], [0.0, 0.0, -1.923], [-7.693, -5.44, -1.923], [-3.846, -6.8, 0.0], [-3.846, -1.36, 0.0], [-7.693, -1.36, 0.0], [-7.693, 4.08, 0.0], [-7.693, -6.8, 0.0], [-1.923, -2.72, 0.0], [-5.77, -8.159, 0.0], [-5.77, 2.72, 0.0], [-9.616, -2.72, 0.0], [-5.77, -2.72, 0.0], [-1.923, -4.08, 1.923], [-5.77, -9.519, 1.923], [-5.77, 1.36, 1.923], [-9.616, -4.08, 1.923], [-5.77, -4.08, 1.923], [0.0, 0.0, 1.923], [-3.846, -5.44, 1.923], [-7.693, -5.44, 1.923], [-7.693, 0.0, 1.923], [-3.846, 0.0, 1.923], [-7.693, 4.08, 3.846], [-3.846, -6.8, 3.846], [-7.693, -6.8, 3.846], [-7.693, -1.36, 3.846], [-3.846, -1.36, 3.846], [-9.616, -2.72, 3.846], [-1.923, -2.72, 3.846], [-5.77, -2.72, 3.846], [-5.77, 2.72, 3.846], [-5.77, -8.159, 3.846], [-9.623, -4.053, 5.812], [-1.927, -4.144, 5.716], [-5.756, -4.046, 5.804], [-5.782, 1.35, 5.795], [-5.765, -9.545, 5.778], [-7.681, -0.033, 5.801], [0.012, 0.017, 5.742], [-3.856, 0.007, 5.782], [-7.676, -5.385, 5.702], [-3.878, -5.457, 5.782], [-7.55, -6.807, 7.502], [-3.9, -6.82, 7.715], [-1.884, -2.714, 7.535], [-5.791, -8.246, 7.731], [-9.675, -2.715, 7.81], [-3.81, -1.384, 7.683], [-7.686, -1.403, 7.762], [-5.689, 2.815, 7.646], [-5.729, -2.768, 7.818], [-7.689, 4.078, 7.619], [-8.895, -5.232, 9.245], [-3.578, -5.574, 9.685], [-1.861, -3.958, 9.476], [-2.83, 1.817, 9.834], [-7.823, -0.183, 9.807], [-3.606, -0.48, 9.868], [-5.214, -3.793, 9.974], [-4.131, -11.102, 9.646], [-5.242, 2.335, 9.931], [-3.127, -8.968, 9.941], [-7.69, -2.883, 10.33], [-5.671, 0.209, 10.814], [-3.138, -2.67, 11.008], [-4.917, -7.998, 11.069], [-6.923, -4.924, 11.285], [-6.598, 4.011, 11.099], [-9.33, -1.229, 11.246], [-9.54, -3.888, 12.509], [-1.843, -0.143, 12.214], [-4.049, -5.596, 12.552], [-7.663, -7.433, 12.375], [-7.898, 1.554, 12.256], [-5.882, -2.195, 12.479], [-4.712, 0.698, 13.136], [-2.807, -2.833, 13.395], [-4.719, -8.354, 13.437], [-6.727, -4.758, 13.652], [-6.69, 4.274, 13.47], [-8.553, -1.032, 13.52], [-4.061, -1.159, 14.616], [-5.893, 2.31, 14.59], [-3.978, -10.278, 14.652], [-2.145, -4.804, 14.698], [-5.921, -6.716, 14.757], [-7.895, -2.981, 14.789], [-2.934, 1.537, 15.865], [-1.011, -2.084, 15.831], [-6.764, -0.272, 15.906], [-4.865, -3.868, 15.902], [-2.953, -7.486, 15.88], [-8.704, -5.742, 15.888], [-3.779, -10.196, 17.046], [-5.718, 2.459, 17.004], [-3.772, -1.123, 17.017], [-1.795, -4.705, 17.07], [-7.597, -2.92, 17.141], [-5.644, -6.553, 17.114], [-4.998, -8.532, 18.276], [-6.896, 4.167, 18.214], [-4.935, 0.574, 18.252], [-3.06, -3.057, 18.259], [-8.868, -1.241, 18.271], [-6.946, -4.916, 18.272], [-7.731, -7.561, 19.456], [-1.962, -0.311, 19.431], [-7.73, 1.506, 19.46], [-5.807, -2.102, 19.456], [-3.872, -5.733, 19.475], [-9.663, -3.93, 19.456], [-4.725, -8.423, 20.667], [-6.654, 4.271, 20.602], [-4.734, 0.639, 20.642], [-2.788, -2.977, 20.639], [-8.59, -1.144, 20.652], [-6.597, -4.784, 20.638], [-5.92, -6.714, 21.873], [-4.025, -10.4, 21.833], [-5.929, 2.347, 21.806], [-3.959, -1.272, 21.836], [-2.044, -4.887, 21.893], [-7.862, -3.113, 21.782], [-8.679, -5.773, 23.019], [-2.892, 1.496, 23.004], [-1.002, -2.197, 23.087], [-6.769, -0.316, 23.0], [-4.846, -3.905, 23.038], [-2.903, -7.631, 22.99]]}}, {"contact_face": "(0001)", "contact_strains_percent": [7.0, 4.8], "area_angstrom2": 83.7, "formula": "Er22Ga30Si95", "electron_barrier_eV": 0.21, "hole_barrier_eV": 0.91, "interface_energy_J_per_m2": 0.82, "rough_electron_barriers_at_the_semiconductors_upper_and_lower_faces_from_the_field_in_its_middle_eV": [0.06, 0.37], "depth_of_the_deepest_atom_whose_bonding_differs_from_the_bulks_angstrom": 4.0, "k_mesh": [4, 4, 1], "largest_force_eV_per_angstrom": 0.052, "relaxation_settled": true, "thickest_mixed_layer_angstrom": 3.1, "contact_atoms": 52, "contact_atoms_over_3.6_angstrom_from_the_semiconductors": 33, "structure_from_the_learned_potential": {"lattice_angstrom": [[-7.693, 0.0, 0.0], [-3.846, -10.879, 0.0], [-4.024, -0.987, 36.245]], "species": ["Ga", "Ga", "Ga", "Ga", "Ga", "Ga", "Ga", "Ga", "Ga", "Ga", "Er", "Er", "Er", "Er", "Er", "Si", "Si", "Si", "Si", "Si", "Si", "Si", "Si", "Er", "Si", "Si", "Si", "Si", "Si", "Si", "Si", "Si", "Si", "Si", "Si", "Si", "Si", "Si", "Si", "Si", "Si", "Si", "Si", "Si", "Si", "Si", "Si", "Si", "Si", "Si", "Si", "Si", "Si", "Si", "Si", "Si", "Si", "Si", "Si", "Si", "Si", "Si", "Si", "Si", "Si", "Si", "Si", "Si", "Si", "Si", "Si", "Si", "Si", "Si", "Si", "Si", "Si", "Si", "Si", "Si", "Si", "Si", "Si", "Si", "Si", "Si", "Si", "Si", "Si", "Si", "Si", "Si", "Si", "Si", "Si", "Si", "Si", "Si", "Si", "Er", "Si", "Si", "Si", "Si", "Si", "Si", "Si", "Si", "Si", "Si", "Si", "Si", "Er", "Er", "Er", "Er", "Er", "Ga", "Ga", "Ga", "Ga", "Ga", "Ga", "Ga", "Ga", "Ga", "Ga", "Er", "Er", "Er", "Er", "Er", "Ga", "Ga", "Ga", "Ga", "Ga", "Ga", "Ga", "Ga", "Ga", "Ga", "Er", "Er", "Er", "Er", "Er"], "cartesian_positions_angstrom": [[-1.09, -2.044, -14.624], [-7.533, -8.617, -14.54], [-4.924, -4.12, -14.371], [-7.476, -4.155, -14.379], [-3.652, -1.986, -14.24], [-8.828, -10.729, -14.14], [-3.652, -6.373, -14.133], [-7.518, 0.029, -14.041], [-8.688, -6.406, -14.131], [-4.981, -8.642, -14.028], [-2.337, -4.088, -12.478], [-6.109, -2.112, -12.246], [-2.495, -0.144, -12.152], [-6.182, -5.68, -12.103], [-10.184, -9.437, -11.587], [-5.154, -8.261, -11.475], [-3.459, -6.61, -11.467], [-8.817, -6.772, -11.516], [-1.002, -2.271, -10.934], [-4.742, -0.524, -10.081], [-5.915, -3.938, -9.805], [-7.346, -0.675, -9.772], [-4.967, -9.7, -9.67], [-7.529, -8.62, -9.745], [-3.909, -5.235, -9.599], [-7.789, -5.521, -9.524], [-1.868, -3.981, -9.468], [-4.035, -1.308, -7.858], [-5.518, -8.198, -7.688], [-3.714, -6.701, -7.714], [-5.83, -2.833, -7.676], [-9.615, -8.222, -7.836], [-2.038, -2.597, -7.631], [-7.698, -1.431, -7.584], [-7.621, -6.865, -7.574], [-9.617, -9.46, -5.814], [-5.755, -9.55, -5.772], [-5.75, -4.118, -5.738], [-1.943, -4.046, -5.766], [-7.688, -5.418, -5.737], [-3.823, -5.436, -5.749], [-3.891, 0.005, -5.848], [0.037, 0.021, -5.746], [-7.693, -6.8, -3.846], [-3.846, -6.8, -3.846], [-3.846, -1.36, -3.846], [-7.693, -1.36, -3.846], [-5.77, -2.72, -3.846], [-1.923, -2.72, -3.846], [-5.77, -8.159, -3.846], [-9.616, -8.159, -3.846], [-5.77, -4.08, -1.923], [-1.923, -4.08, -1.923], [-5.77, -9.519, -1.923], [-9.616, -9.519, -1.923], [-3.846, 0.0, -1.923], [0.0, 0.0, -1.923], [-3.846, -5.44, -1.923], [-7.693, -5.44, -1.923], [-3.846, -1.36, 0.0], [-7.693, -1.36, 0.0], [-3.846, -6.8, 0.0], [-7.693, -6.8, 0.0], [-5.77, -8.159, 0.0], [-9.616, -8.159, 0.0], [-1.923, -2.72, 0.0], [-5.77, -2.72, 0.0], [-5.77, -9.519, 1.923], [-9.616, -9.519, 1.923], [-1.923, -4.08, 1.923], [-5.77, -4.08, 1.923], [-3.846, -5.44, 1.923], [-7.693, -5.44, 1.923], [0.0, 0.0, 1.923], [-3.846, 0.0, 1.923], [-3.846, -6.8, 3.846], [-7.693, -6.8, 3.846], [-7.693, -1.36, 3.846], [-3.846, -1.36, 3.846], [-1.923, -2.72, 3.846], [-5.77, -2.72, 3.846], [-9.616, -8.159, 3.846], [-5.77, -8.159, 3.846], [-1.943, -3.988, 5.824], [-5.754, -4.059, 5.835], [-9.651, -9.553, 5.739], [-5.742, -9.593, 5.682], [0.02, -0.06, 5.76], [-3.867, 0.034, 5.729], [-7.725, -5.424, 5.842], [-3.821, -5.401, 5.756], [-2.065, -2.625, 7.778], [-5.724, -8.155, 7.482], [-3.865, -1.164, 7.725], [-7.738, -7.042, 7.697], [-3.824, -6.785, 7.627], [-5.651, -2.659, 7.79], [-9.733, -8.274, 7.69], [-7.72, -1.376, 7.719], [-7.868, -4.312, 8.73], [-5.779, -9.343, 9.458], [-7.828, -10.581, 9.601], [-4.011, -10.86, 9.608], [-5.239, -3.988, 9.813], [-3.738, -5.808, 9.781], [-9.79, -9.236, 9.878], [-7.716, -7.091, 10.168], [-9.226, -5.45, 10.815], [-5.291, -7.389, 10.805], [-3.49, -0.96, 11.512], [-1.169, -1.179, 11.473], [-5.125, -2.611, 11.653], [-6.548, -5.241, 12.336], [-6.3, -0.098, 12.173], [-10.335, -7.44, 12.407], [-2.454, -3.515, 12.529], [-6.379, -9.289, 12.547], [-5.138, -3.049, 14.225], [-3.865, -5.34, 14.309], [-1.151, -0.851, 14.152], [-7.682, -7.278, 14.336], [-3.831, -9.467, 14.384], [-3.815, -0.772, 14.298], [-8.948, -9.424, 14.504], [-7.703, -3.076, 14.593], [-9.013, -5.24, 14.915], [-5.162, -7.384, 14.897], [-6.348, -0.849, 16.214], [-6.422, -9.656, 16.303], [-10.246, -7.467, 16.415], [-6.318, -5.095, 16.337], [-2.65, -2.889, 16.221], [-8.968, -9.579, 18.152], [-5.149, -7.402, 18.066], [-8.98, -5.189, 18.015], [-5.084, -3.006, 18.116], [-1.24, -0.831, 18.03], [-3.856, -9.555, 18.473], [-7.68, -7.408, 18.405], [-3.819, -5.229, 18.493], [-7.666, -2.995, 18.291], [-3.811, -0.825, 18.286], [-6.352, -0.838, 20.124], [-6.516, -9.592, 20.253], [-10.127, -7.418, 20.21], [-6.455, -5.241, 20.083], [-2.494, -2.94, 20.051]]}, "structure_relaxed_in_r2scan": {"lattice_angstrom": [[-7.693, 0.0, 0.0], [-3.846, -10.879, 0.0], [-4.052, -0.989, 35.777]], "species": ["Ga", "Ga", "Ga", "Ga", "Ga", "Ga", "Ga", "Ga", "Ga", "Ga", "Er", "Er", "Er", "Er", "Er", "Si", "Si", "Si", "Si", "Si", "Si", "Si", "Si", "Er", "Si", "Si", "Si", "Si", "Si", "Si", "Si", "Si", "Si", "Si", "Si", "Si", "Si", "Si", "Si", "Si", "Si", "Si", "Si", "Si", "Si", "Si", "Si", "Si", "Si", "Si", "Si", "Si", "Si", "Si", "Si", "Si", "Si", "Si", "Si", "Si", "Si", "Si", "Si", "Si", "Si", "Si", "Si", "Si", "Si", "Si", "Si", "Si", "Si", "Si", "Si", "Si", "Si", "Si", "Si", "Si", "Si", "Si", "Si", "Si", "Si", "Si", "Si", "Si", "Si", "Si", "Si", "Si", "Si", "Si", "Si", "Si", "Si", "Si", "Si", "Er", "Si", "Si", "Si", "Si", "Si", "Si", "Si", "Si", "Si", "Si", "Si", "Si", "Er", "Er", "Er", "Er", "Er", "Ga", "Ga", "Ga", "Ga", "Ga", "Ga", "Ga", "Ga", "Ga", "Ga", "Er", "Er", "Er", "Er", "Er", "Ga", "Ga", "Ga", "Ga", "Ga", "Ga", "Ga", "Ga", "Ga", "Ga", "Er", "Er", "Er", "Er", "Er"], "cartesian_positions_angstrom": [[-1.068, -2.031, -14.196], [-7.511, -8.609, -14.393], [-4.895, -4.096, -14.148], [-7.435, -4.13, -14.438], [-3.646, -1.942, -14.242], [-8.774, -10.7, -13.837], [-3.619, -6.355, -14.087], [-7.469, 0.083, -14.0], [-8.647, -6.377, -14.094], [-4.964, -8.647, -13.908], [-2.421, -4.158, -12.39], [-6.017, -2.118, -12.156], [-2.467, -0.138, -12.016], [-6.228, -5.706, -12.109], [-10.225, -9.386, -11.467], [-5.207, -8.222, -11.428], [-3.497, -6.628, -11.484], [-8.83, -6.78, -11.474], [-0.967, -2.296, -11.006], [-4.721, -0.482, -10.053], [-5.894, -3.965, -9.796], [-7.378, -0.665, -9.831], [-4.998, -9.691, -9.637], [-7.567, -8.628, -9.722], [-3.896, -5.24, -9.606], [-7.772, -5.543, -9.543], [-1.843, -3.999, -9.498], [-4.042, -1.302, -7.851], [-5.544, -8.194, -7.696], [-3.725, -6.706, -7.723], [-5.834, -2.844, -7.689], [-9.634, -8.225, -7.834], [-2.036, -2.599, -7.66], [-7.696, -1.43, -7.626], [-7.645, -6.857, -7.581], [-9.618, -9.466, -5.813], [-5.759, -9.55, -5.778], [-5.755, -4.116, -5.746], [-1.955, -4.04, -5.784], [-7.699, -5.416, -5.739], [-3.831, -5.443, -5.755], [-3.889, -0.007, -5.84], [0.034, 0.01, -5.767], [-7.693, -6.8, -3.846], [-3.846, -6.8, -3.846], [-3.846, -1.36, -3.846], [-7.693, -1.36, -3.846], [-5.77, -2.72, -3.846], [-1.923, -2.72, -3.846], [-5.77, -8.159, -3.846], [-9.616, -8.159, -3.846], [-5.77, -4.08, -1.923], [-1.923, -4.08, -1.923], [-5.77, -9.519, -1.923], [-9.616, -9.519, -1.923], [-3.846, 0.0, -1.923], [0.0, 0.0, -1.923], [-3.846, -5.44, -1.923], [-7.693, -5.44, -1.923], [-3.846, -1.36, 0.0], [-7.693, -1.36, 0.0], [-3.846, -6.8, 0.0], [-7.693, -6.8, 0.0], [-5.77, -8.159, 0.0], [-9.616, -8.159, 0.0], [-1.923, -2.72, 0.0], [-5.77, -2.72, 0.0], [-5.77, -9.519, 1.923], [-9.616, -9.519, 1.923], [-1.923, -4.08, 1.923], [-5.77, -4.08, 1.923], [-3.846, -5.44, 1.923], [-7.693, -5.44, 1.923], [0.0, 0.0, 1.923], [-3.846, 0.0, 1.923], [-3.846, -6.8, 3.846], [-7.693, -6.8, 3.846], [-7.693, -1.36, 3.846], [-3.846, -1.36, 3.846], [-1.923, -2.72, 3.846], [-5.77, -2.72, 3.846], [-9.616, -8.159, 3.846], [-5.77, -8.159, 3.846], [-1.954, -3.975, 5.84], [-5.763, -4.051, 5.845], [-9.654, -9.551, 5.756], [-5.739, -9.588, 5.699], [0.02, -0.075, 5.783], [-3.865, 0.019, 5.756], [-7.736, -5.432, 5.832], [-3.826, -5.402, 5.765], [-2.072, -2.649, 7.838], [-5.712, -8.169, 7.52], [-3.862, -1.168, 7.776], [-7.729, -7.057, 7.741], [-3.824, -6.773, 7.651], [-5.665, -2.649, 7.813], [-9.73, -8.28, 7.718], [-7.744, -1.369, 7.761], [-7.819, -4.337, 8.609], [-5.756, -9.336, 9.52], [-7.804, -10.566, 9.651], [-3.992, -10.869, 9.673], [-5.309, -3.976, 9.864], [-3.804, -5.8, 9.813], [-9.755, -9.23, 9.922], [-7.728, -7.05, 10.179], [-9.249, -5.349, 10.7], [-5.289, -7.372, 10.887], [-3.51, -0.946, 11.587], [-1.161, -1.16, 11.549], [-5.119, -2.605, 11.697], [-6.63, -5.213, 12.311], [-6.308, -0.084, 12.212], [-10.239, -7.403, 12.358], [-2.461, -3.474, 12.501], [-6.349, -9.34, 12.562], [-5.136, -3.052, 14.226], [-3.841, -5.297, 14.317], [-1.115, -0.816, 14.221], [-7.669, -7.271, 14.26], [-3.802, -9.404, 14.347], [-3.804, -0.736, 14.274], [-8.947, -9.385, 14.454], [-7.688, -3.027, 14.686], [-8.965, -5.223, 14.726], [-5.145, -7.362, 14.746], [-6.326, -0.78, 16.097], [-6.392, -9.566, 16.199], [-10.234, -7.375, 16.313], [-6.289, -5.132, 16.251], [-2.687, -2.968, 16.124], [-8.952, -9.551, 18.048], [-5.13, -7.388, 18.035], [-8.945, -5.185, 18.014], [-5.1, -2.973, 18.049], [-1.254, -0.81, 17.91], [-3.83, -9.544, 18.201], [-7.669, -7.385, 18.18], [-3.822, -5.169, 18.187], [-7.662, -2.956, 17.972], [-3.815, -0.806, 17.964], [-6.332, -0.823, 19.88], [-6.499, -9.601, 20.001], [-10.149, -7.414, 19.957], [-6.453, -5.193, 19.859], [-2.494, -2.875, 19.797]]}}, {"contact_face": "(10-11)", "contact_strains_percent": [-0.1, -6.9], "area_angstrom2": 83.7, "formula": "Er20Ga33Si105", "electron_barrier_eV": 0.54, "hole_barrier_eV": 0.58, "interface_energy_J_per_m2": 0.78, "k_mesh": [4, 4, 1], "largest_force_eV_per_angstrom": 0.084, "relaxation_settled": true, "thickest_mixed_layer_angstrom": 1.3, "contact_atoms": 53, "contact_atoms_over_3.6_angstrom_from_the_semiconductors": 31, "structure_from_the_learned_potential": {"lattice_angstrom": [[-7.693, 0.0, 0.0], [-3.846, -10.879, 0.0], [-2.24, 5.117, 38.613]], "species": ["Ga", "Ga", "Ga", "Ga", "Ga", "Ga", "Er", "Ga", "Er", "Er", "Er", "Si", "Ga", "Si", "Ga", "Si", "Si", "Si", "Si", "Si", "Si", "Si", "Si", "Si", "Si", "Si", "Si", "Si", "Si", "Si", "Si", "Si", "Si", "Si", "Si", "Si", "Si", "Si", "Si", "Si", "Si", "Si", "Si", "Si", "Si", "Si", "Si", "Si", "Si", "Si", "Si", "Si", "Si", "Si", "Si", "Si", "Si", "Si", "Si", "Si", "Si", "Si", "Si", "Si", "Si", "Si", "Si", "Si", "Si", "Si", "Si", "Si", "Si", "Si", "Si", "Si", "Si", "Si", "Si", "Si", "Si", "Si", "Si", "Si", "Si", "Si", "Si", "Si", "Si", "Si", "Si", "Si", "Si", "Si", "Si", "Si", "Si", "Si", "Si", "Si", "Si", "Si", "Si", "Si", "Si", "Si", "Si", "Si", "Si", "Si", "Si", "Si", "Si", "Si", "Si", "Si", "Si", "Ga", "Er", "Er", "Ga", "Ga", "Er", "Er", "Si", "Ga", "Ga", "Ga", "Ga", "Ga", "Er", "Er", "Er", "Er", "Ga", "Ga", "Ga", "Ga", "Ga", "Ga", "Ga", "Ga", "Er", "Er", "Er", "Er", "Ga", "Ga", "Ga", "Ga", "Ga", "Ga", "Ga", "Ga", "Er", "Er", "Er", "Er"], "cartesian_positions_angstrom": [[-6.212, -9.914, -16.103], [-8.175, -4.53, -15.999], [-5.136, -1.854, -15.762], [-3.142, -7.387, -15.691], [-7.066, -5.731, -14.198], [-1.633, -0.379, -14.257], [-7.412, -2.6, -13.918], [-3.37, -2.547, -13.921], [-8.344, -10.455, -13.897], [-5.268, -8.142, -13.839], [-2.294, -5.351, -13.634], [-11.173, -10.501, -13.153], [-5.114, -4.512, -13.12], [-8.025, -7.628, -12.952], [-10.218, -8.366, -11.901], [-1.791, -2.824, -11.671], [-3.753, -1.439, -11.599], [-4.298, -6.489, -11.603], [-7.602, -1.298, -11.398], [-5.675, -2.764, -11.376], [-6.499, -7.382, -11.072], [-1.743, -4.219, -9.75], [-9.695, -9.436, -9.731], [-7.754, -10.821, -9.74], [-5.942, -9.325, -9.676], [-7.465, -5.626, -9.624], [-3.962, -10.724, -9.587], [-3.775, -5.426, -9.579], [-5.708, -4.09, -9.475], [-1.893, -2.774, -7.795], [-3.819, -1.349, -7.794], [-9.6, -8.173, -7.722], [-7.739, -1.308, -7.708], [-3.827, -6.821, -7.683], [-5.768, -8.171, -7.634], [-7.674, -6.817, -7.628], [-5.783, -2.645, -7.66], [-9.596, -9.536, -5.789], [-5.759, -9.54, -5.742], [-5.773, -4.056, -5.769], [-1.932, -4.058, -5.797], [-7.702, -5.415, -5.753], [-3.849, -5.431, -5.775], [-3.824, -0.029, -5.807], [0.004, -0.003, -5.758], [-7.693, -6.8, -3.846], [-3.846, -6.8, -3.846], [-3.846, -1.36, -3.846], [-7.693, -1.36, -3.846], [-5.77, -2.72, -3.846], [-1.923, -2.72, -3.846], [-5.77, -8.159, -3.846], [-9.616, -8.159, -3.846], [-5.77, -4.08, -1.923], [-1.923, -4.08, -1.923], [-5.77, -9.519, -1.923], [-9.616, -9.519, -1.923], [-3.846, 0.0, -1.923], [0.0, 0.0, -1.923], [-3.846, -5.44, -1.923], [-7.693, -5.44, -1.923], [-3.846, -1.36, 0.0], [-7.693, -1.36, 0.0], [-3.846, -6.8, 0.0], [-7.693, -6.8, 0.0], [-5.77, -8.159, 0.0], [-9.616, -8.159, 0.0], [-1.923, -2.72, 0.0], [-5.77, -2.72, 0.0], [-5.77, -9.519, 1.923], [-9.616, -9.519, 1.923], [-1.923, -4.08, 1.923], [-5.77, -4.08, 1.923], [-3.846, -5.44, 1.923], [-7.693, -5.44, 1.923], [0.0, 0.0, 1.923], [-3.846, 0.0, 1.923], [-3.846, -6.8, 3.846], [-7.693, -6.8, 3.846], [-7.693, -1.36, 3.846], [-3.846, -1.36, 3.846], [-1.923, -2.72, 3.846], [-5.77, -2.72, 3.846], [-9.616, -8.159, 3.846], [-5.77, -8.159, 3.846], [-1.92, -4.082, 5.787], [-5.781, -4.083, 5.766], [-9.629, -9.53, 5.754], [-5.761, -9.515, 5.776], [-0.008, -0.028, 5.812], [-3.844, 0.007, 5.74], [-7.697, -5.447, 5.772], [-3.852, -5.43, 5.784], [-3.85, -1.407, 7.605], [-9.642, -8.129, 7.638], [-5.761, -8.135, 7.694], [-7.701, -6.785, 7.709], [-7.699, -1.398, 7.77], [-5.771, -2.761, 7.711], [-3.853, -6.764, 7.733], [-1.936, -2.762, 7.751], [-7.679, -10.81, 9.393], [-9.651, -9.543, 9.494], [-5.756, -9.513, 9.6], [-7.713, -0.041, 9.728], [-7.71, -5.426, 9.652], [-5.758, -4.091, 9.668], [-1.966, -4.083, 9.745], [-3.865, -5.498, 9.754], [-3.917, -1.122, 11.33], [-9.596, -8.262, 11.423], [-5.926, -8.276, 11.582], [-5.631, -2.665, 11.547], [-7.662, -6.713, 11.601], [-1.93, -2.713, 11.712], [-7.646, -1.379, 11.754], [-3.928, -6.937, 11.708], [-8.984, -10.122, 13.012], [-4.31, -9.454, 13.651], [-6.691, -4.198, 13.662], [-2.201, -4.053, 13.895], [-4.285, -5.849, 13.918], [-9.196, -6.994, 13.947], [-3.487, -1.473, 13.984], [-7.12, -8.996, 14.121], [-6.769, -0.945, 14.152], [-3.592, -7.576, 15.804], [-5.542, -2.27, 15.808], [-6.359, -10.362, 15.898], [-8.437, -4.875, 15.838], [-9.362, -9.902, 16.365], [-6.465, -7.178, 16.408], [-3.627, -4.47, 16.486], [-0.732, -1.773, 16.555], [-4.62, -9.345, 17.118], [-3.696, -1.274, 17.045], [-6.599, -3.996, 17.069], [-9.42, -6.723, 17.067], [-5.464, -5.356, 18.655], [-8.315, -8.116, 18.675], [-7.343, 0.108, 18.638], [-2.59, -2.621, 18.728], [-8.426, -4.877, 19.323], [-3.569, -7.572, 19.286], [-6.478, -10.321, 19.319], [-5.543, -2.132, 19.259], [-6.5, -7.123, 19.86], [-9.449, -9.837, 19.93], [-0.758, -1.62, 19.896], [-3.725, -4.359, 19.902], [-7.284, -2.95, 21.536], [-2.692, -5.733, 21.543], [-5.392, -8.466, 21.551], [-4.566, -0.401, 21.535], [-2.585, -2.506, 22.085], [-5.568, -5.329, 22.158], [-8.372, -7.923, 21.965], [-7.406, 0.134, 22.213]]}, "structure_relaxed_in_r2scan": {"lattice_angstrom": [[-7.693, 0.0, 0.0], [-3.846, -10.879, 0.0], [-2.157, 4.99, 38.459]], "species": ["Ga", "Ga", "Ga", "Ga", "Ga", "Ga", "Er", "Ga", "Er", "Er", "Er", "Si", "Ga", "Si", "Ga", "Si", "Si", "Si", "Si", "Si", "Si", "Si", "Si", "Si", "Si", "Si", "Si", "Si", "Si", "Si", "Si", "Si", "Si", "Si", "Si", "Si", "Si", "Si", "Si", "Si", "Si", "Si", "Si", "Si", "Si", "Si", "Si", "Si", "Si", "Si", "Si", "Si", "Si", "Si", "Si", "Si", "Si", "Si", "Si", "Si", "Si", "Si", "Si", "Si", "Si", "Si", "Si", "Si", "Si", "Si", "Si", "Si", "Si", "Si", "Si", "Si", "Si", "Si", "Si", "Si", "Si", "Si", "Si", "Si", "Si", "Si", "Si", "Si", "Si", "Si", "Si", "Si", "Si", "Si", "Si", "Si", "Si", "Si", "Si", "Si", "Si", "Si", "Si", "Si", "Si", "Si", "Si", "Si", "Si", "Si", "Si", "Si", "Si", "Si", "Si", "Si", "Si", "Ga", "Er", "Er", "Ga", "Ga", "Er", "Er", "Si", "Ga", "Ga", "Ga", "Ga", "Ga", "Er", "Er", "Er", "Er", "Ga", "Ga", "Ga", "Ga", "Ga", "Ga", "Ga", "Ga", "Er", "Er", "Er", "Er", "Ga", "Ga", "Ga", "Ga", "Ga", "Ga", "Ga", "Ga", "Er", "Er", "Er", "Er"], "cartesian_positions_angstrom": [[-6.21, -9.895, -16.089], [-8.173, -4.513, -15.985], [-5.119, -1.855, -15.778], [-3.15, -7.356, -15.633], [-7.076, -5.701, -14.172], [-1.636, -0.348, -14.237], [-7.426, -2.579, -13.916], [-3.372, -2.599, -13.969], [-8.342, -10.44, -13.86], [-5.271, -8.124, -13.809], [-2.304, -5.352, -13.608], [-11.149, -10.5, -13.19], [-5.101, -4.534, -13.136], [-8.03, -7.641, -12.989], [-10.216, -8.377, -11.913], [-1.807, -2.847, -11.676], [-3.761, -1.443, -11.604], [-4.3, -6.497, -11.603], [-7.602, -1.309, -11.419], [-5.68, -2.783, -11.403], [-6.501, -7.4, -11.083], [-1.747, -4.22, -9.742], [-9.692, -9.427, -9.734], [-7.756, -10.824, -9.739], [-5.94, -9.334, -9.686], [-7.468, -5.636, -9.633], [-3.952, -10.726, -9.602], [-3.785, -5.426, -9.58], [-5.721, -4.088, -9.487], [-1.892, -2.781, -7.793], [-3.818, -1.35, -7.798], [-9.602, -8.174, -7.722], [-7.744, -1.31, -7.72], [-3.83, -6.818, -7.684], [-5.77, -8.172, -7.642], [-7.678, -6.816, -7.628], [-5.784, -2.646, -7.667], [-9.598, -9.537, -5.791], [-5.76, -9.539, -5.746], [-5.772, -4.052, -5.771], [-1.931, -4.056, -5.794], [-7.7, -5.412, -5.753], [-3.847, -5.429, -5.775], [-3.823, -0.032, -5.808], [0.003, -0.006, -5.763], [-7.693, -6.8, -3.846], [-3.846, -6.8, -3.846], [-3.846, -1.36, -3.846], [-7.693, -1.36, -3.846], [-5.77, -2.72, -3.846], [-1.923, -2.72, -3.846], [-5.77, -8.159, -3.846], [-9.616, -8.159, -3.846], [-5.77, -4.08, -1.923], [-1.923, -4.08, -1.923], [-5.77, -9.519, -1.923], [-9.616, -9.519, -1.923], [-3.846, 0.0, -1.923], [0.0, 0.0, -1.923], [-3.846, -5.44, -1.923], [-7.693, -5.44, -1.923], [-3.846, -1.36, 0.0], [-7.693, -1.36, 0.0], [-3.846, -6.8, 0.0], [-7.693, -6.8, 0.0], [-5.77, -8.159, 0.0], [-9.616, -8.159, 0.0], [-1.923, -2.72, 0.0], [-5.77, -2.72, 0.0], [-5.77, -9.519, 1.923], [-9.616, -9.519, 1.923], [-1.923, -4.08, 1.923], [-5.77, -4.08, 1.923], [-3.846, -5.44, 1.923], [-7.693, -5.44, 1.923], [0.0, 0.0, 1.923], [-3.846, 0.0, 1.923], [-3.846, -6.8, 3.846], [-7.693, -6.8, 3.846], [-7.693, -1.36, 3.846], [-3.846, -1.36, 3.846], [-1.923, -2.72, 3.846], [-5.77, -2.72, 3.846], [-9.616, -8.159, 3.846], [-5.77, -8.159, 3.846], [-1.92, -4.077, 5.796], [-5.778, -4.084, 5.768], [-9.629, -9.528, 5.761], [-5.764, -9.51, 5.779], [-0.01, -0.025, 5.808], [-3.845, 0.005, 5.752], [-7.698, -5.448, 5.776], [-3.847, -5.431, 5.787], [-3.851, -1.396, 7.634], [-9.64, -8.137, 7.653], [-5.762, -8.127, 7.694], [-7.708, -6.777, 7.724], [-7.699, -1.394, 7.764], [-5.77, -2.759, 7.709], [-3.849, -6.759, 7.746], [-1.937, -2.757, 7.766], [-7.67, -10.823, 9.449], [-9.639, -9.54, 9.525], [-5.743, -9.506, 9.593], [-7.707, -0.039, 9.713], [-7.721, -5.424, 9.672], [-5.771, -4.091, 9.66], [-1.97, -4.058, 9.778], [-3.866, -5.488, 9.768], [-3.972, -1.152, 11.394], [-9.572, -8.23, 11.448], [-5.903, -8.273, 11.574], [-5.691, -2.695, 11.552], [-7.615, -6.68, 11.646], [-1.935, -2.7, 11.771], [-7.659, -1.342, 11.75], [-3.91, -6.913, 11.725], [-9.01, -10.083, 13.045], [-4.332, -9.369, 13.676], [-6.727, -4.192, 13.681], [-2.197, -4.029, 13.913], [-4.325, -5.809, 13.934], [-9.199, -6.955, 13.962], [-3.456, -1.408, 14.037], [-7.165, -8.987, 14.201], [-6.823, -0.862, 14.181], [-3.625, -7.521, 15.803], [-5.557, -2.227, 15.781], [-6.398, -10.313, 15.987], [-8.458, -4.834, 15.873], [-9.377, -9.889, 16.348], [-6.484, -7.185, 16.402], [-3.633, -4.436, 16.479], [-0.73, -1.747, 16.588], [-4.61, -9.305, 17.125], [-3.703, -1.275, 17.028], [-6.565, -3.986, 17.006], [-9.42, -6.731, 17.03], [-5.497, -5.32, 18.65], [-8.364, -8.072, 18.69], [-7.358, 0.133, 18.658], [-2.622, -2.582, 18.745], [-8.412, -4.891, 19.259], [-3.54, -7.581, 19.28], [-6.462, -10.333, 19.282], [-5.539, -2.148, 19.228], [-6.446, -7.196, 19.725], [-9.377, -9.897, 19.844], [-0.708, -1.686, 19.806], [-3.639, -4.45, 19.767], [-7.275, -2.957, 21.539], [-2.71, -5.717, 21.547], [-5.418, -8.456, 21.539], [-4.546, -0.462, 21.482], [-2.532, -2.56, 22.008], [-5.531, -5.402, 22.061], [-8.317, -7.941, 21.856], [-7.363, 0.098, 22.113]]}}], "notes_on_the_results": {"notes": ["at electron barriers under 0.11 eV the Fermi level is inside r²SCAN's own conduction band, whose electrons may hold the barrier up", "in 2 of its 4 cells the two crystals have mixed, so the interface isn't abrupt: the barrier there is that of the mixed layer found, and not of the contact's own crystal and face, and the interface energy includes the heat of that reaction, as far as this thin cell and short search let it go", "the search could add or remove atoms at the chemical potentials given, as if from a reservoir, and the interface energy includes what that gained; had the two crystals been their only source, with pure elements left over, the same cells would give 1.38 J/m², or less if those elements reacted in turn"]}, "run_times": ["structure search with the learned potential PET-MAD, 7 runs (125 to 201 atoms): 481 to 1,210 s each on 16 vCPUs (AMD EPYC, Intel Xeon).", "r²SCAN relaxation in our DFT code, 4 runs (147 to 201 atoms): 137 to 352 s each on 16 vCPUs (AMD EPYC, Intel Xeon).", "r²SCAN single point in our DFT code (199 atoms): 1,350 s on 16 vCPUs (AMD EPYC).", "r²SCAN single point in our DFT code, 3 runs (147 to 201 atoms): 188 to 225 s each on 16 vCPUs (AMD EPYC, Intel Xeon)."]}